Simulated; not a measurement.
{"formula": "La2IrZn3Ge4", "space_group": "P-4m2", "property": "Bader charges", "method": {"name": "r²SCAN, with Bader's analysis of the density", "program": "our DFT code", "known_error": "In our tests on over 100 crystals, our DFT code's and VASP's mean charges of an element differed by 0.01 e in the median, and by about 0.3 e at most, in perchlorates, where our DFT code's match a calculation with all the electrons."}, "notes": ["Sites are numbered by element in the order of the structure's list, and are given only where an element's atoms differ by 0.05 e or more.", "A Bader charge is not an oxidation state: in a salt it's usually smaller, and in an alloy it also counts how the atoms share the space.", "Our own script averages the atoms' charges, and gives any maximum of the density on a bond between two like atoms of a non-metal or metalloid to those atoms.", "Electrons between the atoms, as in an electride, count as an atom's unless the density has a maximum there.", "The values leave out spin–orbit coupling."], "values": {"mean_charges_e": {"La": 1.52, "Ir": -1.19, "Zn": 0.04, "Ge": -0.49}, "charges_of_unlike_sites_e": {"Zn1": 0.23, "Zn2": -0.06, "Ge1": -0.57, "Ge2": -0.57, "Ge3": -0.42}, "mean_basin_volumes_Å3": {"La": 22.2, "Ir": 23.3, "Zn": 15.1, "Ge": 20.2}}, "structure": {"cell": {"a": 4.349, "c": 10.264}, "sites": [["La", "2g", 0, 0.5, 0.2453], ["Ir", "1a", 0, 0, 0], ["Zn", "1b", 0.5, 0.5, 0], ["Zn", "2g", 0, 0.5, 0.6325], ["Ge", "1c", 0.5, 0.5, 0.5], ["Ge", "1d", 0, 0, 0.5], ["Ge", "2g", 0, 0.5, 0.8745]], "relaxed_in": "r²SCAN", "starting_structure": "a calculated one from the Alexandria database"}, "ground_state": {"method": "r²SCAN", "program": "our DFT code", "energy_above_hull_meV_per_atom": 97, "magnetic_order": "none"}, "run_times": {"this_property": ["Our DFT code, r²SCAN single point with Bader charges (10 atoms, 432 k-points): 78 s on 4 vCPUs (Intel Xeon)."]}}